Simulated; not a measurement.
{"material": "amorphous SiO₂/largely crystalline HfO₂ with an oxide layer of 50% Cs and 50% Gd", "family": "dipole layers between amorphous silica and largely crystalline hafnia", "design": {"dopant": "Gd", "codopant": "Cs", "share": 50}, "added_cations_1e14_per_cm2": {"Cs": 3.63, "Gd": 3.63}, "method": "Learned potentials made this structure. NEP89 quenched the two films, and PET-MAD relaxed them, and then, with every mass set to 25 u, melted the middle of the stack at 5000 K, held it at 3200 K for 4.5 ps, cooled it to 1400 K in 9 ps and then to 100 K, and relaxed it. r²SCAN in VASP at 420 eV (PAW, Γ point, dipole correction) then relaxed it for up to 12 steps, towards 0.12 eV/Å. Atoms tagged 0 stayed where the potentials put them, and those tagged 2 moved as one body. A threshold shift is the vacuum step of a blank, which is the same stack with a layer of HfO₂, less this stack's. The learned potential is poor for open 4f shells, so it melted Y in place of Gd, and only the DFT relaxation tells the two apart. There Gd is trivalent, with its 4f electrons held in the core, so their levels are left out of the gap. Our DFT code has no PAW file of Eu, Gd or Yb with 4f in the core, so VASP calculated these cells. The undoped ones are our DFT code's.", "check_against_measurements": "This method missed its check: for six elements, differences between mean shifts were 0.32 V off, where 0.25 was allowed and predicting no change gives 0.44. That supports a large change's direction, and not its size. The other quantities are unchecked. No measured shift was compared for Cs. Measured with Gd alone, in other stacks: about −0.35 V from a cap of unknown dose, though +0.11 V without the gate's silicon overlayer (Caraveo-Frescas et al., Applied Physics Letters, 2012).", "limits": "There is no silicon channel, gate metal or fixed charge, and the layer was put at the interface by hand. The potentials have no explicit long-range electrostatics. PET-MAD's energies favour large dipoles more than r²SCAN's do, so it probably exaggerates differences between layers. The slab's free faces can set its gap. The melt's height is fixed by an assumed volume for each oxide, which the added thickness mostly repeats.", "note": "This is one small glass. Its step scatters from glass to glass by 0.6 to 1.2 V, depending on the layer, so only the mean of many is a prediction. A state's shares are of its weight inside VASP's PAW spheres, and another division would give other shares.", "zero_of_the_shifts": "The blank only adds HfO₂ to HfO₂, which should shift nothing, yet its vacuum step lies 0.26 ± 0.05 V from that of the stack with no layer, for an unknown cause. So the zero of these shifts is unsure by about that much, and those from the blank were mostly more negative than the measured ones.", "threshold_shift_of_all_cells_V": {"mean": -1.103, "standard_error": 0.09, "cells": 126, "mean_from_the_stack_with_no_layer": -0.842}, "r2SCAN": {"vacuum_step_hafnia_less_silica_eV": -1.852, "slab_gap_eV": 3.57, "highest_filled_state_shares": {"O": 0.96, "Si": 0.01, "Hf": 0.01, "Cs": 0.0, "Gd": 0.03}, "lowest_empty_state_shares": {"O": 0.14, "Si": 0.0, "Hf": 0.67, "Cs": 0.0, "Gd": 0.19}, "threshold_shift_V": 0.175, "largest_force_left_eV_per_angstrom": 0.359, "dopants": {"Cs": {"effective_coordination_number": 7.04, "oxygen_bond_angstrom": 3.177, "share_of_its_oxygens_on_Si": 0.42, "share_of_its_oxygens_on_Hf": 0.67}, "Gd": {"effective_coordination_number": 4.89, "oxygen_bond_angstrom": 2.318, "share_of_its_oxygens_on_Si": 0.21, "share_of_its_oxygens_on_Hf": 0.84}}, "Si_O_Si_bridges": 44, "oxygens_on_one_Si": 8, "O_O_bonds": 0}, "structure_from_the_learned_potentials": {"cell_angstrom": [10.5, 10.5, 30.0], "elements": "O O O O Si O O Si Si Si O O Si O O O O Si Si O O O O O Si Si O Si O O O O O Si Si Si O Si Si Si Si O O O O O O Si O O O O O O O O O O Si Si Si O O Si O O Si O O O Si O O O Hf O O Hf O O O Hf O O Hf O Hf Hf O O O O Hf Hf Hf O O O Hf Hf O O O O O O O Hf Hf Hf Hf O O Hf Hf O O O O Hf O O Hf Hf O Hf O Hf O O O Hf O O O O O O Hf O O O O O Cs Cs Gd O O O Gd Gd O O Gd O O O Cs Cs", "tags": "0100101111100111011011101001101010000000011100100110101000010000011011102121121212222122211211122112222222111111122211111211211212121212222212111111111111111111", "positions_angstrom": [[6.782, 2.084, 7.497], [9.291, 8.18, 10.734], [2.41, 1.189, 8.294], [6.141, 0.869, 5.257], [0.081, 5.666, 12.445], [6.708, 7.78, 6.525], [5.371, 7.586, 12.319], [9.806, 0.76, 13.611], [10.112, 4.991, 9.748], [6.339, 8.902, 12.705], [9.074, 5.031, 12.712], [4.824, 8.987, 5.378], [7.979, 6.825, 6.944], [5.328, 1.642, 12.225], [4.737, 6.101, 9.994], [0.497, 5.828, 10.822], [10.348, 5.186, 8.179], [2.523, 0.429, 9.74], [8.352, 7.213, 9.816], [9.706, 1.882, 7.899], [1.702, 1.264, 10.801], [7.851, 8.28, 12.968], [8.63, 5.611, 9.997], [5.014, 4.557, 7.694], [5.403, 0.632, 10.989], [10.426, 5.354, 6.563], [1.465, 5.712, 6.112], [9.438, 2.336, 11.117], [2.069, 9.386, 9.374], [2.702, 5.34, 8.389], [10.34, 3.455, 10.308], [10.083, 3.88, 6.007], [10.137, 1.969, 12.54], [9.359, 0.531, 8.734], [7.016, 2.098, 5.884], [4.957, 0.007, 5.985], [5.346, 5.989, 5.435], [6.513, 0.741, 8.354], [1.21, 9.049, 8.017], [5.143, 7.518, 6.045], [9.977, 2.309, 6.353], [6.847, 7.423, 10.272], [9.987, 9.814, 12.813], [8.002, 3.026, 11.4], [9.336, 6.486, 6.068], [7.905, 10.429, 8.372], [3.981, 0.131, 10.429], [2.366, 6.455, 7.262], [0.948, 1.643, 6.018], [6.332, 9.855, 11.385], [6.142, 1.342, 9.77], [7.331, 5.355, 7.133], [8.276, 0.911, 14.13], [8.602, 1.874, 5.544], [3.719, 3.753, 10.082], [1.222, 7.476, 7.808], [6.362, 3.542, 5.484], [3.753, 7.246, 6.908], [2.174, 0.802, 6.698], [5.818, 6.513, 11.121], [5.979, 4.816, 6.414], [10.334, 9.829, 8.293], [5.356, 10.391, 7.583], [4.13, 4.898, 9.01], [1.809, 9.721, 6.67], [7.044, 3.507, 13.763], [7.652, 4.244, 12.456], [3.577, 0.885, 5.878], [9.312, 0.972, 10.28], [6.519, 5.249, 11.85], [9.35, 8.404, 12.342], [8.545, 7.534, 8.263], [7.605, 5.566, 22.916], [0.891, 4.516, 19.199], [2.353, 6.685, 23.213], [9.123, 4.152, 20.305], [0.602, 1.763, 19.086], [9.355, 1.434, 23.214], [9.417, 9.229, 20.309], [7.603, 8.092, 22.724], [7.916, 6.767, 18.872], [4.103, 4.101, 24.313], [4.095, 2.845, 22.73], [5.853, 8.058, 24.676], [2.353, 1.436, 23.214], [9.946, 5.197, 17.116], [5.855, 6.684, 23.208], [4.102, 9.35, 24.311], [2.356, 5.251, 24.743], [2.13, 9.513, 20.619], [1.28, 10.165, 17.626], [0.6, 8.092, 22.727], [7.722, 7.85, 20.484], [6.359, 1.567, 13.881], [4.168, 2.575, 20.612], [5.856, 5.25, 24.737], [0.601, 2.842, 22.732], [3.614, 5.591, 18.355], [3.083, 1.631, 15.225], [5.854, 1.434, 23.213], [9.354, 2.806, 24.685], [2.351, 8.058, 24.682], [5.853, 10.498, 24.74], [2.354, 0.0, 24.741], [4.103, 0.319, 22.921], [7.603, 2.842, 22.729], [5.539, 4.157, 20.312], [2.165, 0.474, 19.306], [8.401, 0.394, 19.601], [0.572, 3.129, 20.537], [3.918, 5.652, 20.222], [3.737, 9.019, 18.56], [6.773, 9.579, 19.956], [0.603, 9.347, 24.312], [7.604, 9.346, 24.31], [9.354, 10.497, 24.741], [1.978, 2.798, 16.466], [2.477, 6.884, 21.046], [5.671, 7.093, 20.907], [0.66, 8.094, 20.596], [9.467, 6.799, 21.1], [7.604, 0.317, 22.923], [2.598, 8.824, 16.941], [7.383, 3.17, 20.648], [9.353, 8.055, 24.679], [9.68, 5.699, 18.97], [2.008, 7.114, 16.266], [7.605, 4.1, 24.309], [5.889, 1.638, 21.187], [9.352, 5.249, 24.739], [7.407, 2.115, 19.049], [0.604, 4.098, 24.316], [2.265, 1.659, 21.091], [5.852, 2.809, 24.681], [2.828, 4.086, 20.709], [0.604, 0.315, 22.922], [0.606, 5.564, 22.923], [2.352, 2.809, 24.686], [9.356, 6.683, 23.21], [4.095, 8.094, 22.727], [9.223, 1.659, 21.059], [4.103, 5.568, 22.922], [3.186, 10.121, 15.585], [8.945, 0.265, 17.753], [6.347, 4.375, 16.936], [9.477, 7.981, 15.977], [2.258, 3.183, 11.656], [10.351, 7.245, 12.954], [3.909, 1.336, 19.064], [0.519, 7.221, 18.854], [1.73, 5.09, 17.177], [4.479, 9.021, 20.624], [5.085, 1.931, 15.356], [5.905, 9.862, 13.914], [0.053, 1.425, 16.907], [1.269, 4.8, 13.02], [2.812, 2.137, 13.448], [0.328, 0.789, 14.858], [6.092, 10.112, 16.95], [2.563, 8.894, 12.716]]}, "structure_after_r2SCAN": {"cell_angstrom": [10.5, 10.5, 30.0], "elements": "O O O O Si O O Si Si Si O O Si O O O O Si Si O O O O O Si Si O Si O O O O O Si Si Si O Si Si Si Si O O O O O O Si O O O O O O O O O O Si Si Si O O Si O O Si O O O Si O O O Hf O O Hf O O O Hf O O Hf O Hf Hf O O O O Hf Hf Hf O O O Hf Hf O O O O O O O Hf Hf Hf Hf O O Hf Hf O O O O Hf O O Hf Hf O Hf O Hf O O O Hf O O O O O O Hf O O O O O Cs Cs Gd O O O Gd Gd O O Gd O O O Cs Cs", "tags": "0100101111100111011011101001101010000000011100100110101000010000011011102121121212222122211211122112222222111111122211111211211212121212222212111111111111111111", "positions_angstrom": [[6.782, 2.084, 7.497], [9.31, 8.176, 10.712], [2.41, 1.189, 8.294], [6.141, 0.869, 5.257], [0.02, 5.621, 12.48], [6.708, 7.78, 6.525], [5.368, 7.534, 12.342], [9.86, 0.76, 13.611], [10.104, 4.976, 9.744], [6.35, 8.854, 12.654], [9.005, 5.006, 12.729], [4.824, 8.987, 5.378], [7.979, 6.825, 6.944], [5.419, 1.577, 12.272], [4.713, 6.11, 9.999], [0.492, 5.774, 10.857], [10.348, 5.186, 8.179], [2.493, 0.449, 9.744], [8.358, 7.201, 9.812], [9.706, 1.882, 7.899], [1.586, 1.255, 10.754], [7.835, 8.192, 12.906], [8.633, 5.603, 10.002], [5.014, 4.557, 7.694], [5.391, 0.62, 10.997], [10.426, 5.354, 6.563], [1.465, 5.712, 6.112], [9.413, 2.322, 11.101], [2.088, 9.387, 9.364], [2.702, 5.34, 8.389], [10.308, 3.437, 10.29], [10.083, 3.88, 6.007], [10.097, 1.968, 12.527], [9.359, 0.531, 8.734], [7.016, 2.098, 5.884], [4.957, 0.007, 5.985], [5.346, 5.989, 5.435], [6.513, 0.741, 8.354], [1.21, 9.049, 8.017], [5.143, 7.518, 6.045], [9.977, 2.309, 6.353], [6.856, 7.378, 10.292], [9.908, 9.812, 12.804], [7.975, 3.008, 11.379], [9.336, 6.486, 6.068], [7.905, 10.429, 8.372], [3.929, 0.202, 10.479], [2.366, 6.455, 7.262], [0.948, 1.643, 6.018], [6.253, 9.775, 11.324], [6.127, 1.327, 9.773], [7.331, 5.355, 7.133], [8.434, 0.998, 14.375], [8.602, 1.874, 5.544], [3.724, 3.747, 10.068], [1.222, 7.476, 7.808], [6.362, 3.542, 5.484], [3.753, 7.246, 6.908], [2.174, 0.802, 6.698], [5.813, 6.472, 11.127], [5.979, 4.816, 6.414], [10.334, 9.829, 8.293], [5.356, 10.391, 7.583], [4.13, 4.898, 9.01], [1.809, 9.721, 6.67], [7.01, 3.427, 13.768], [7.602, 4.183, 12.464], [3.577, 0.885, 5.878], [9.28, 0.953, 10.28], [6.466, 5.187, 11.858], [9.336, 8.378, 12.328], [8.545, 7.534, 8.263], [7.392, 4.932, 22.564], [0.73, 4.182, 19.119], [2.14, 6.051, 22.86], [8.94, 3.474, 20.054], [0.486, 1.41, 18.776], [9.142, 0.799, 22.862], [9.178, 8.529, 19.906], [7.39, 7.458, 22.372], [7.665, 6.065, 18.561], [3.89, 3.467, 23.96], [3.882, 2.211, 22.377], [5.641, 7.424, 24.323], [2.14, 0.802, 22.862], [9.674, 3.95, 17.007], [5.642, 6.05, 22.855], [3.89, 8.716, 23.958], [2.143, 4.617, 24.39], [1.78, 8.878, 20.13], [1.128, 9.786, 17.206], [0.388, 7.457, 22.374], [7.504, 7.206, 20.143], [6.355, 1.468, 13.954], [3.984, 1.926, 20.271], [5.644, 4.616, 24.384], [0.389, 2.208, 22.379], [3.506, 5.079, 18.138], [2.827, 1.357, 15.032], [5.642, 0.8, 22.86], [9.142, 2.172, 24.332], [2.138, 7.424, 24.33], [5.641, 9.864, 24.387], [2.142, -0.634, 24.388], [3.89, -0.315, 22.568], [7.39, 2.208, 22.376], [5.348, 3.513, 20.032], [1.873, -0.055, 18.929], [8.206, -0.245, 19.277], [0.541, 2.66, 20.281], [3.782, 5.04, 19.995], [3.542, 8.486, 18.142], [6.551, 8.898, 19.587], [0.391, 8.713, 23.959], [7.392, 8.712, 23.957], [9.142, 9.862, 24.389], [1.902, 2.57, 16.351], [2.263, 6.257, 20.707], [5.458, 6.432, 20.6], [0.43, 7.387, 20.186], [9.237, 6.139, 20.759], [7.392, -0.317, 22.57], [2.455, 8.506, 16.493], [7.19, 2.498, 20.316], [9.14, 7.421, 24.326], [9.38, 4.935, 18.692], [1.812, 6.758, 15.985], [7.393, 3.466, 23.957], [5.672, 0.974, 20.844], [9.14, 4.615, 24.386], [7.17, 1.47, 18.724], [0.392, 3.464, 23.963], [2.091, 1.036, 20.78], [5.64, 2.175, 24.328], [2.657, 3.445, 20.398], [0.392, -0.319, 22.569], [0.393, 4.93, 22.57], [2.14, 2.175, 24.334], [9.143, 6.049, 22.857], [3.882, 7.46, 22.374], [8.949, 0.952, 20.738], [3.89, 4.934, 22.569], [3.117, 9.808, 15.192], [8.927, -0.132, 17.516], [5.987, 4.272, 16.558], [9.291, 7.792, 15.973], [2.209, 3.192, 11.619], [10.309, 7.214, 12.955], [3.674, 0.716, 18.738], [0.167, 6.53, 18.421], [1.574, 4.766, 17.019], [4.248, 8.435, 20.211], [4.911, 1.701, 15.241], [6.054, 9.84, 13.882], [-0.3, 1.559, 16.659], [1.195, 4.766, 13.086], [2.804, 2.079, 13.33], [0.545, 0.788, 14.713], [5.832, 9.875, 16.793], [2.513, 8.529, 12.323]]}, "run_times": ["melt and quench of 2 cells with the learned potential PET-MAD, 64 runs (160 atoms): 2,176 to 5,678 s each on 4 vCPUs (AMD EPYC, Intel Xeon).", "r²SCAN relaxation in VASP, 126 runs (160 atoms): 1,190 to 7,216 s each on 16 vCPUs (AMD EPYC, Intel Xeon).", "HSE06 single point in VASP, 4 runs (160 atoms): 1,273 to 1,780 s each on 16 vCPUs (AMD EPYC, Intel Xeon)."]}